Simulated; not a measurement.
{"material": "amorphous Ge₂₈Te₆₀Se₁₂", "nominal_atomic_percent": {"Ge": 28.0, "Se": 12.0, "Te": 60.0}, "how_its_cells_were_made": "A learned potential (a NEP) cooled 6 melts of about 100 atoms (starting temperature 1200 K) at 0.7 K/ps, under 0.3 GPa, and another, PET-MAD, annealed them. VASP, in r²SCAN+rVV10 without spin, then relaxed each glass's atoms and volume at 0 K. The melts were cooled under a load, which was chosen to bring six trial glasses near their measured densities. So fast a quench leaves more disorder than a real glass has, and the composition may really crystallise or unmix.", "cell": "Number 3 of 6. One cell's values scatter about the glass's.", "atoms_in_the_cell": {"Ge": 28, "Se": 12, "Te": 60}, "structure": {"method": "A learned potential's quench, last relaxed in r²SCAN+rVV10 by our DFT code.", "cubic_cell_side_angstrom": 14.942, "positions_angstrom": {"Ge": [[7.63, 6.2, 13.79], [7.63, 11.92, 4.58], [10.63, 4.98, 0.48], [0.18, 4.5, 11.33], [2.6, 3.69, 5.82], [12.93, 3.17, 5.4], [2.04, 10.44, 11.82], [0.4, 14.57, 2.06], [11.76, 4.53, 13.29], [4.94, 4.41, 5.66], [0.17, 3.63, 14.74], [1.32, 9.01, 4.87], [0.93, 10.2, 8.45], [13.36, 10.06, 13.51], [0.22, 2.18, 8.32], [14.68, 6.0, 8.21], [5.51, 13.12, 12.7], [12.84, 12.0, 9.58], [14.39, 10.78, 2.3], [9.92, 9.99, 11.75], [4.7, 1.9, 3.03], [6.69, 5.25, 8.48], [9.35, 2.48, 4.67], [12.38, 0.86, 0.07], [5.88, 9.98, 11.69], [12.97, 2.4, 1.95], [9.24, 13.58, 13.88], [10.17, 5.36, 6.51]], "Se": [[2.2, 11.15, 4.68], [14.4, 1.35, 6.27], [1.2, 6.27, 10.27], [9.37, 6.97, 0.5], [0.21, 9.38, 10.5], [0.23, 1.91, 2.78], [1.31, 8.22, 7.15], [14.01, 5.54, 13.27], [11.69, 1.55, 3.85], [14.21, 11.66, 7.59], [14.18, 8.86, 3.72], [2.26, 3.39, 8.16]], "Te": [[10.74, 2.87, 7.13], [13.71, 12.29, 12.1], [12.79, 5.0, 2.04], [12.63, 7.7, 8.69], [1.82, 2.93, 12.57], [14.1, 13.0, 3.7], [5.14, 6.74, 6.87], [6.52, 7.91, 2.67], [7.89, 8.32, 11.43], [3.69, 1.25, 0.7], [2.94, 13.88, 1.97], [6.51, 2.96, 7.24], [14.61, 14.55, 14.52], [10.98, 13.42, 5.46], [8.95, 6.55, 8.49], [5.7, 2.64, 11.73], [5.6, 4.35, 3.11], [5.6, 10.71, 5.83], [1.6, 10.83, 0.79], [6.64, 12.21, 10.54], [4.89, 13.51, 5.89], [9.08, 10.98, 14.05], [8.62, 2.97, 11.03], [11.88, 8.3, 12.27], [0.4, 0.03, 9.87], [3.85, 8.65, 10.76], [7.03, 0.64, 3.27], [9.14, 2.88, 1.02], [12.12, 7.02, 6.08], [7.48, 8.12, 5.44], [3.22, 11.4, 8.99], [10.54, 14.27, 1.11], [5.21, 5.18, 10.68], [9.19, 5.1, 4.16], [6.92, 12.99, 2.28], [2.03, 5.1, 1.1], [10.48, 5.34, 11.22], [10.65, 14.03, 11.75], [0.97, 5.24, 4.51], [3.0, 7.3, 3.87], [2.66, 13.8, 7.65], [8.91, 0.36, 10.04], [4.41, 0.78, 9.94], [12.66, 14.62, 9.18], [3.69, 5.41, 13.8], [11.45, 10.73, 5.84], [0.72, 8.83, 14.02], [5.06, 10.89, 14.02], [10.41, 10.93, 9.32], [13.32, 3.63, 9.56], [6.95, 14.85, 14.01], [8.42, 13.45, 6.52], [2.95, 1.28, 4.9], [3.34, 14.44, 12.1], [5.35, 7.6, 14.77], [6.7, 3.81, 0.1], [4.38, 9.9, 3.33], [12.0, 2.02, 12.73], [9.39, 9.96, 4.05], [12.25, 10.52, 0.87]]}}, "density": {"method": "The volume that VASP's r²SCAN+rVV10 gave after the learned potential's quench.", "known_error": "It was about 4% under the measured density in 32 chalcogenide glasses and films.", "g_per_cm3": 5.29}, "thermal_conductivity": {"method": "Calculated by the harmonic theory of Allen and Feldman, in r²SCAN+rVV10 without spin, by our plane-wave PAW DFT code. That relaxed the cell's atoms again at its volume, to 0.003 eV/Å, and found its force constants by perturbation theory, at 300 eV and Γ. They were interpolated to 4×4×4 wavevectors, with the long-ranged forces of the Born charges. A mode's diffusivity sums its couplings to the others by the heat flux, and we gave that sum's delta function a Gaussian's standard deviation of 0.3 meV, which is four spacings of the lower half of the modes. The modes have Bose–Einstein statistics, and the structure is frozen at every temperature. Anharmonicity, the long free paths of sound waves, any electrons' heat and a film's interfaces are left out.", "known_error": "It usually reads low, and it failed its check on changes. For about 35 chalcogenide glasses and films at room temperature, it gave a median of about 0.75 of the measured value, and 0.6 to 1.15 for eight in ten. Most bulk selenides read about 0.7, as did Ge₂Sb₂Te₅, the best-measured film, while one laboratory's films and two Te-rich glasses mostly read high. It followed the changes among bulk Ge–Ga–Se glasses, but among like tellurides it did worse than assuming none. Other temperatures are unchecked, and many such glasses soften or crystallise below 600 K.", "at_300_k_w_per_m_k": 0.132, "along_x_y_and_z_at_300_k_w_per_m_k": [0.138, 0.127, 0.131], "by_temperature_w_per_m_k": {"100 K": 0.124, "150 K": 0.129, "200 K": 0.131, "250 K": 0.131, "300 K": 0.132, "400 K": 0.132, "500 K": 0.133, "600 K": 0.133}}, "dielectric_response": {"method": "Perturbation theory in r²SCAN+rVV10 by our DFT code, on one shifted k-point, with the ions' part from the harmonic modes at Γ. One soft mode can dominate that part in a cell.", "known_error": "These weren't checked against measurements, and defect levels in a quenched cell's gap can inflate them. In 99 chalcogenide cells the electronic constant was a median 6% above that of a method in VASP, and the static one 9%. In this cell, the program warned that the k-points may be too few for this response.", "electronic_dielectric_constant": 14.4, "static_dielectric_constant": 26.9, "mean_born_charges_e": {"Ge": 2.15, "Se": -2.05, "Te": -0.59}}, "run_times": ["r²SCAN+rVV10 relaxation, perturbation theory with a field and Allen–Feldman sums in our DFT code (100 atoms): 2,810 s on 16 vCPUs (AMD EPYC)."]}